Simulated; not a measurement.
{"formula": "Co2PdPt8", "space_group": "C2/m", "property": "magnetocrystalline anisotropy and orbital moments", "method": {"name": "r²SCAN with spin–orbit coupling, in the projected form, by second variation, summed by tetrahedra", "program": "dft", "known_error": "On 20 ferromagnetic metals in our tests, given their measured structures and orders, it had the measured easy direction for 16 and the anisotropy constant within a factor of two for 10, but another order can reverse its sign. r²SCAN has no unique form for spins that can tilt. On 60 random magnets with small cells, in the DFT code but with smearing, older PAW data and coarser k-meshes, the spin–orbit part in its multicollinear form, which we trust less, differed from the projected form's by a median of 21%, and had the other sign for 6. In the projected form, second variation came within 10% of self-consistent runs for 56 of the 58 of those that had both."}, "notes": ["The anisotropy field is 2K/M, the magnetic hardness is √(K/μ₀M²), and the bound on the energy product is for a coercivity as large as that field.", "With so heavy an element, second variation can be a third off a self-consistent result.", "The anisotropy is for 0 K, and includes the dipolar energy. We haven't tested the orbital moments against measurements.", "An element's sites are numbered as they come in the structure.", "The remaining notes are on the crystal's structure and ground state.", "r²SCAN puts the magnetic metals Cr, Fe and Co too low in energy beside many of their compounds, so one that has been made can seem unstable, most of all where that element is among its competing phases.", "r²SCAN can give a metal moments that are too large, or that the real one lacks, and can choose the wrong order."], "structure": {"cell": {"a": 14.081, "b": 3.856, "c": 6.15, "beta": 105.06}, "sites": [["Co", "4i", 0.2716, 0, 0.3651], ["Pd", "2a", 0, 0, 0], ["Pt", "4i", 0.098, 0, 0.4583], ["Pt", "4i", 0.1828, 0, 0.9146], ["Pt", "4i", 0.357, 0, 0.8012], ["Pt", "4i", 0.4508, 0, 0.2755]], "relaxed_in": "r²SCAN", "starting_structure": "a calculated one from the Alexandria database"}, "values": {"anisotropy_constant_MJ_per_m3": 4.71, "anisotropy_energy_meV_per_magnetic_atom": 2.4, "easy_axis": "[0.39 0 1]", "hard_axis": "b", "direction_is_clear_of_the_k_point_error": true, "anisotropy_field_T": 25, "magnetic_hardness_parameter": 5.22, "bound_on_the_energy_product_kJ_per_m3": 43, "spin_magnetisation_T": 0.47, "orbital_moments_μB": {"spins along [0.39 0 1]": {"Co": 0.063, "Pd": -0.001, "Pt1": 0.044, "Pt2": 0.07, "Pt3": 0.051, "Pt4": 0.041}, "spins along [−0.52 0 1]": {"Co": 0.047, "Pd": -0.004, "Pt1": 0.044, "Pt2": 0.054, "Pt3": 0.061, "Pt4": 0.039}}}, "ground_state": {"method": "r²SCAN", "program": "dft", "energy_above_hull_meV_per_atom": 23, "magnetic_order": "ferromagnetic"}, "notes_on_the_results": {"notes": ["Spin–orbit coupling is added to the collinear state by second variation. In r²SCAN the spin moments within atomic spheres are Co 2.28, Pd 0.15, Pt1 0.26, Pt2 0.25, Pt3 0.29, Pt4 0.19 μB.", "The easiest direction is [0.39 0 1]. Spins along [−0.52 0 1] cost 2.37 meV per magnetic atom more, and along b, the hardest, 3.46. The barrier between the first two is K = 4.71 MJ/m³, to within about 0.18 from the k-points and how they are summed.", "In meV per magnetic atom, the energy along [−0.52 0 1] less that along [0.39 0 1] is made of +2.19 from spin–orbit coupling in second variation with smearing, +0.18 from removing the smearing and −0.01 from the dipolar fields between the atoms (without a sample's shape). Half the change in each element's spin–orbit energy is Co +0.12, Pd −0.07, Pt +1.89. That splits what two elements cause together equally between them, and would add up to the first part if second order were exact.", "Orbital moments are means over a site's atoms, projected on orthogonalised (Löwdin) atomic orbitals, in second variation, and positive where parallel to the atom's spin.", "The dipolar part is summed over the spin density of the run without spin–orbit coupling. It leaves out each atom's field on itself, taking an atom to be all the points that lie nearest to it.", "In its projected form, r²SCAN sees the spin density only along the direction that is being tested, so a tilt of the spins away from that direction has no exchange field.", "The finest k-mesh has 7,290 points. The directions' energies are summed on it by tetrahedra, which have no smearing but converge more slowly with the k-mesh. The density, the spin and orbital moments and the elements' shares have a Gaussian smearing of 0.1 eV. The PAW data and the cutoff, of 627 eV, are the defaults of the DFT code."]}, "run_times": {"this_property": ["r²SCAN single point (11 atoms, 270 k-points, spin-polarised): 60 s on 8 vCPUs (Intel Xeon).", "NumPy and SciPy, dipolar sum over the spin density: 6 s on 8 vCPUs (Intel Xeon).", "r²SCAN single point with force-theorem magnetic anisotropy, continued from the converged state, 2 runs (11 atoms, 270 k-points, spin-polarised): 5.9 min (2,160-point k-mesh for the non-self-consistent bands) and 14 min (7,290-point k-mesh for the non-self-consistent bands) on 8 vCPUs (Intel Xeon).", "Together these used 2.8 vCPU-hours."]}}